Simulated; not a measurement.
{"formula": "MgHg3Se4", "space_group": "P-43m", "property": "self-trapping of a carrier as a small polaron", "of": {"carrier": "hole"}, "method": {"name": "r²SCAN+rVV10 supercell at one k-point, searched from several distortions in PBEsol, with the carrier's self-interaction avoided by taking its energy from an orbital of the distorted, neutral cell and its forces from a run with a twentieth of it, and corrected for the cell's size", "program": "VASP 6.6.1, with our DFT code for the permittivities, and pydefect 0.10.1 for the correction", "known_error": "In 34 cases in oxides and halides, of which only three were free holes, it agreed with measurement on whether a carrier traps itself."}, "notes": ["The values leave out spin–orbit coupling.", "The remaining notes are on the crystal's structure and ground state.", "The ground state's two gaps alone don't show whether spin–orbit coupling has inverted the bands."], "caution": "Some of these results are doubtful; see the notes after them.", "values": {"trapping_energy_eV": 0.0}, "structure": {"cell": {"a": 6.089}, "sites": [["Mg", "1a", 0, 0, 0], ["Hg", "3c", 0, 0.5, 0.5], ["Se", "4e", 0.2437, 0.2437, 0.2437]], "relaxed_in": "r²SCAN+rVV10", "starting_structure": "a calculated one, made by putting other elements into a structure from the Materials Project or the Crystallography Open Database and relaxing it with the learned potential PET-OMat"}, "ground_state": {"method": "r²SCAN+rVV10", "program": "our DFT code", "energy_above_hull_meV_per_atom": 37, "magnetic_order": "none"}, "notes_on_the_results": {"notes": ["The supercell has 48 atoms, and its images lie 10.5 Å apart. In that cell, at one mean-value k-point, away from Γ, VASP relaxed three starting distortions with PBEsol, in which none bound the hole, and then the likeliest that hadn't stayed localised with r²SCAN+rVV10. In r²SCAN+rVV10, at that k-point, the undistorted cell's highest filled orbital is 73% on Se and 27% on Hg, counting only what lies within spheres about the atoms.", "No self-trapped hole was found. Held on a pair of Se that were 4.22 Å apart, it costs 0.6 eV more than a free one in PBEsol. From the likeliest other starting structure it spread too far to count as localised in both functionals, even when the forces that it exerts on the atoms were artificially increased. So the trapping energy is given as 0. A large polaron, wider than the cell, isn't ruled out.", "A starting distortion around a single atom was calculated for Se and Hg, and for no other element. The valence-band top is mixed with Hg's 5d levels, which r²SCAN+rVV10 puts too high. That favours a free hole, so a hole that would trap itself may have been missed.", "Another form of this crystal is 1 meV per atom lower, so this one may be unstable to a distortion that this supercell can't hold.", "The remaining notes are on the crystal's structure and ground state.", "In r²SCAN+rVV10, a gap as narrow as this crystal's is often half the real one, or less."]}, "run_times": {"this_property": ["Our DFT code, r²SCAN single point, 2 runs (8 atoms): 5 s (54 k-points) and 7 s (256 k-points) on 4 vCPUs (AMD EPYC).", "Our DFT code, r²SCAN single point with band energies, 3 runs (8 atoms, 5×5×5 k-mesh): from 6 s (bands at 2 k-points) to 10 s (bands at 36 k-points) on 4 vCPUs (AMD EPYC), summing to 25 s.", "Our DFT code, r²SCAN DFPT permittivity and Born charges with their ground state (8 atoms, 32 k-points): 3.6 min on 4 vCPUs (AMD EPYC).", "Our DFT code, r²SCAN DFPT Γ-point phonons with their ground state (8 atoms, 32 k-points): 11 min on 4 vCPUs (AMD EPYC).", "pydefect, finite-size charge corrections, 2 runs: 2 to 3 s each on 4 vCPUs (AMD EPYC)."]}}